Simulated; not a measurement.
{"molecule": "SnCl3(OPh)", "what": "The cross section and rate for the ionisation of trichloro(phenoxo)tin by electrons, with its polarisability, in the gas", "formula": "C6H5Cl3OSn", "ligands": {"OPh": "phenoxo"}, "about": "Each species is calculated as one molecule in vacuum, in its lowest form found. Molecules are chosen to fill series, and some have never been made.", "series": ["The ions of MCl3(OPh), in the gas", "The ions of SnCl3X, in the gas"], "method": {"structure": "The lowest form found of the neutral, a singlet, from starts that the learned potential OrbMol-v2 proposed. It was relaxed in ωB97X-D3(BJ), in PySCF.", "cross_section": "The binary-encounter-Bethe (BEB) model of Kim and Rudd (Phys. Rev. A 50, 3954), a formula with no fitted constant, on the binding and kinetic energies of Hartree–Fock orbitals from PySCF 2.15.1. Those are in def2-TZVP. The level with the largest share (98%) of the orbital that ωB97X-D3(BJ)'s ion lacks is moved to ωB97M-V's vertical ionisation energy, as is any that lies above that, and the others keep Hartree–Fock's energies, which are often too deep. The rates depend strongly on those levels, so they're rougher than the peak. It's the total over all the ions that a collision gives, but leaves out excitation followed by autoionisation. Orbitals of like energies are listed together. Atoms beyond Ne have that basis uncontracted, and SBKJC core potentials, after Huo and Kim (Chem. Phys. Lett. 319, 576). Ionisation from those cores is left out.", "on_G₀W₀'s_levels": "The same sum, on ωB97X-D3(BJ)'s orbitals in that basis, with their binding energies from PySCF's G₀W₀ (density-fitted, by analytic continuation), and with no level moved. Each estimates a band of the photoelectron spectrum, without spin–orbit coupling, though beyond about 20 eV a real band often breaks up into satellites. Levels that DFT puts deeper than 40 eV only keep DFT's energies, and are marked so. A level's make-up is Löwdin's, in the free atoms' orbitals.", "dipole_and_polarisability": "ωB97M-V without its VV10 term, in PySCF, with all electrons in x2c-TZVPPall and diffuse functions. The polarisability is the electronic part alone, from the dipole in small static fields."}, "checks_against_measurements": ["On 13 measured peak cross sections of main-group molecules (etchants, CO2 and halides of Si, Ga, Ge and Sn), BEB on Hartree–Fock's levels is off by a mean of 1.54 Å² (20.6%), and it misses the limits that were set beforehand (20% in values, 50% in their differences, and 85% of those with the right sign). Its mean signed error is -9.8%, and its largest is 3.71 Å². Its differences between related molecules are 38% off, and 10 of the 11 that are clearly not zero have the right sign. On those 13, BEB on G₀W₀'s levels is off by 22.7%, and misses the limits too. On 7 more (alcohols, oxides of nitrogen and C2H2), which are too few to judge, the two are off by 12.5% and 20.6%, or 16.1% and 19.5% with a rough value for SiMe4.", "The rates, and the cross sections away from the peak, aren't checked.", "On 240 measured photoelectron bands up to 20 eV, of 50 small closed-shell molecules with no metal (matched in order), G₀W₀ is off by a mean of 0.24 eV (1.6%) and at most 1.0 eV, which passes the limit of 3% that was set beforehand. On 58 measured first bands of closed shells, many with heavy atoms, G₀W₀ is off by a mean of 0.15 eV (1.3%) and at most 0.5 eV, which passes the limit of 3% that was set beforehand. Radicals' aren't checked.", "On 16 measured polarisabilities (of hydrides, halides, three metallocenes and OsO4), ωB97M-V is off by a mean of 0.31 Å³ (3.6%), which passes the limit of 6% that was set beforehand, as do its trends. It had no case like this one, so this counts as unchecked."], "vertical_ionisation_energy_eV": {"ωB97M-V": 8.82, "PBE0-D3(BJ)": 8.76, "r²SCAN-D4": 8.7, "B2GP-PLYP-D3(BJ)": 8.89}, "Hartree–Fock_orbitals_[binding_eV,kinetic_eV,electrons]": [[9.0, 32.9, 2, "moved to the ionisation energy"], [9.5, 28.0, 2], [13.0, 43.1, 2], [13.1, 24.2, 4], [13.2, 27.5, 2], [13.3, 30.8, 2], [13.5, 23.7, 4], [13.7, 26.4, 2], [14.3, 38.4, 4], [14.9, 23.5, 2], [15.2, 28.9, 2], [16.3, 33.0, 4], [16.6, 37.1, 2], [17.7, 37.1, 2], [17.9, 41.2, 2], [18.8, 28.3, 2], [19.8, 32.5, 2], [22.4, 42.8, 2], [22.9, 38.9, 2], [27.6, 44.1, 4], [29.9, 14.6, 4], [30.6, 13.9, 2], [31.3, 40.5, 2], [37.4, 68.5, 2], [306.3, 435.9, 12], [560.3, 794.5, 2]], "BEB_cross_section_Å²": {"10 eV": 0.291, "12 eV": 0.981, "15 eV": 2.91, "20 eV": 8.26, "30 eV": 16.2, "50 eV": 23.1, "70 eV": 24.7, "100 eV": 24.1, "200 eV": 19.1, "500 eV": 11.2, "1000 eV": 6.76}, "its_peak": {"eV": 75, "Å²": 24.7}, "BEB_rate_coefficient_for_Maxwellian_electrons_m³_per_s": {"kT = 2 eV": {"value": 5.7e-16, "with_the_methods'_highest_and_lowest_ionisation_energies": [5.6e-16, 5.9e-16]}, "kT = 3 eV": {"value": 4.5e-15, "with_the_methods'_highest_and_lowest_ionisation_energies": [4.5e-15, 4.6e-15]}, "kT = 5 eV": {"value": 3e-14, "with_the_methods'_highest_and_lowest_ionisation_energies": [3e-14, 3e-14]}, "kT = 10 eV": {"value": 1.6e-13, "with_the_methods'_highest_and_lowest_ionisation_energies": [1.6e-13, 1.6e-13]}}, "on_G₀W₀'s_levels": {"G₀W₀_levels_[binding_eV,kinetic_eV,electrons,make-up]": [[8.9, 36.7, 2, "83% C 2p"], [9.5, 30.1, 2, "98% C 2p"], [11.4, 54.5, 2, "55% O 2p, 26% C 2p"], [12.3, 24.3, 6, "98% Cl 3p"], [12.4, 30.5, 2, "63% Cl 3p"], [12.6, 37.9, 2, "58% C 2p"], [12.7, 23.8, 4, "94% Cl 3p"], [12.9, 42.1, 2, "50% C 2p, 21% H 1s"], [13.0, 30.0, 2, "54% C 2p, 27% Cl 3p"], [13.9, 25.1, 2, "70% Cl 3p"], [14.2, 23.2, 2, "73% Cl 3p"], [14.8, 34.2, 6, "52% C 2p"], [15.9, 39.5, 4, "50% C 2p"], [17.1, 28.0, 2, "40% C 2p"], [18.0, 30.3, 2, "30% C 2p, 20% O 2p"], [19.9, 41.3, 4, "46% C 2p, 27% C 2s"], [23.6, 45.1, 4, "56% C 2s, 28% C 2p"], [25.3, 14.7, 4, "88% Cl 3s"], [26.0, 19.8, 2, "65% Cl 3s"], [26.4, 35.5, 2, "53% C 2s"], [31.3, 68.3, 2, "62% O 2s"], [280.2, 435.4, 12, "99% C 1s", "DFT's"], [523.8, 793.8, 2, "100% O 1s", "DFT's"]], "BEB_cross_section_Å²": {"10 eV": 0.248, "12 eV": 0.935, "15 eV": 3.94, "20 eV": 10.4, "30 eV": 19.5, "50 eV": 26.8, "70 eV": 28.2, "100 eV": 27.3, "200 eV": 21.4, "500 eV": 12.4, "1000 eV": 7.49}, "its_peak": {"eV": 72, "Å²": 28.2}, "BEB_rate_coefficient_for_Maxwellian_electrons_m³_per_s": {"kT = 2 eV": 6.7e-16, "kT = 3 eV": 5.5e-15, "kT = 5 eV": 3.7e-14, "kT = 10 eV": 2e-13}, "agreement": "Its first level, at 8.94 eV, is 1% above ωB97M-V's vertical ionisation energy. Its peak is 14% above that on Hartree–Fock's levels, and its rate at kT = 3 eV is 23% above theirs."}, "in_ωB97M-V": {"dipole_moment_D": 1.16, "mean_polarisability_Å³": 22.4}, "atoms_in_ωB97X-D3(BJ)_Å": "Sn 0.000 0.000 0.000; Cl -0.045 1.307 1.866; Cl 1.182 0.991 -1.667; Cl 0.914 -2.024 0.520; C -3.634 0.315 0.788; C -4.647 -0.096 1.656; C -4.811 -1.449 1.959; C -3.957 -2.395 1.388; C -2.943 -1.995 0.515; C -2.786 -0.638 0.220; O -1.803 -0.229 -0.667; H -3.491 1.370 0.541; H -5.311 0.651 2.100; H -5.604 -1.767 2.642; H -4.081 -3.457 1.619; H -2.272 -2.726 0.056", "run_times": ["ωB97X-D3(BJ) relaxations of a neutral species, with its vibrations, and its single points in four functionals and with spin–orbit coupling, and its ions at that structure, its Hartree–Fock orbitals and its dipole in small fields, in PySCF (16 atoms): 538 s on 16 vCPUs (AMD EPYC).", "ωB97X-D3(BJ) single points of a neutral and its cation, with the neutral's Hartree–Fock orbitals and G0W0 levels, in PySCF (16 atoms): 434 s on 16 vCPUs (AMD EPYC)."]}